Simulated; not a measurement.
{"formula": "PbAlO(BO3)", "space_group": "Pnma", "property": "relaxed structure and ground state", "method": {"name": "optB86b-vdW", "program": "VASP 6.6.1", "in_general": "The crystal is relaxed with density functional theory in VASP, a plane-wave PAW code, using optB86b-vdW, a nonlocal van der Waals functional, with spin. DFT starts from a learned potential's guess (PET-MAD or PET-OMat) where that lies near the starting structure, and from the starting structure too where the guess goes far. A few collinear magnetic orders are tried wherever a moment survives, and the relaxation keeps the starting symmetry unless such an order lowers it. All this is at 0 K, for perfectly ordered crystals, without zero-point energy, spin–orbit coupling or a Hubbard U. VASP gives the energies, forces and stresses, and our own optimiser moves the atoms and the cell, with the stress corrected for the finite cutoff.", "caveats": ["Spin–orbit coupling, which is left out, may narrow this gap. In our tests on 186 insulators with lead, pooled over methods from PBE and r²SCAN to hybrids and G₀W₀, it took 0.3 eV off the gap in the median, and up to 1.4."]}, "structure": {"cell": {"a": 6.836, "b": 5.772, "c": 8.21}, "sites": [["Pb", "4c", 0.0481, 0.25, 0.3603], ["Al", "4a", 0, 0, 0], ["B", "4c", 0.2713, 0.25, 0.7569], ["O", "4c", 0.1701, 0.25, 0.9034], ["O", "4c", 0.396, 0.25, 0.3923], ["O", "8d", 0.1759, 0.5426, 0.1835]], "relaxed_in": "optB86b-vdW", "starting_structure": "a measured one from the Crystallography Open Database", "before_relaxation": {"space_group": "Pnma", "cell": {"a": 6.921, "b": 5.713, "c": 8.021}, "sites": [["Pb", "4c", 0.0623, 0.25, 0.3619], ["Al", "4a", 0, 0, 0], ["B", "4c", 0.2701, 0.25, 0.7585], ["O", "4c", 0.1669, 0.25, 0.9039], ["O", "4c", 0.4002, 0.25, 0.3885], ["O", "8d", 0.1722, 0.5436, 0.1844]]}}, "values": {"volume_Å3_per_atom": 11.57, "density_g_per_cm3": 6.33, "formation_energy_eV_per_atom": -2.471, "band_gap_eV": 2.8, "least_direct_gap_eV": 2.94, "magnetic_order": "none"}, "measured": ["Measured at an unlisted temperature: a = 6.921 Å, b = 5.713 Å and c = 8.021 Å (Park et al., Solid State Sciences 5, 565, 2003; COD 1533961). The relaxed volume is 2.1% larger. In the measured cell, the relaxed fractional coordinates put every atom within 0.10 Å of its measured place."], "notes_on_the_results": {"notes": ["Relaxed PbAlO(BO₃): space group Pnma, 28 atoms in the primitive cell, 11.57 Å³ per atom, 6.33 g/cm³", "Neighbours: Pb has 4 O (1 at 2.32 and 3 at 2.39 Å) [PbO₄, all to one side, with angles of 68, 73, 90 and 123°]. Al has 6 O (2 at 1.84, 2 at 1.94 and 2 at 2.02 Å) [AlO₆ octahedron, angles 81 to 99°]. B has 3 O at 1.39 Å. O1 has 1 B at 1.39 Å and 2 Al at 2.02 Å. O2 has 2 Al at 1.84 Å (104° apart) and 2 Pb at 2.32 and 2.39 Å. O3 has 1 B at 1.39 Å, 1 Al at 1.94 Å (B–O–Al 127°) and 1 Pb at 2.39 Å. The shortest Al–Al distance is 2.89 Å, Pb–Al 3.31 Å and Pb–Pb 3.74 Å.", "Formation energy: −2.471 eV per atom, from fcc Pb (space group Fm-3m), fcc Al (space group Fm-3m), α-rhombohedral B (space group R-3m) and O₂ molecules.", "Magnetism: no moments survive from a start with parallel spins.", "Band gap (optB86b-vdW): 2.80 eV, indirect, from Γ to a point near k = (0, 0.25, 0.25). The least direct gap is 2.94 eV, at a point near k = (0, 0.08, 0). Spin–orbit coupling, which is left out, may narrow this gap. In our tests on 186 insulators with lead, pooled over methods from PBE and r²SCAN to hybrids and G₀W₀, it took 0.3 eV off the gap in the median, and up to 1.4. Here k is in the reciprocal axes of the conventional cell."]}, "run_times": {"this_calculation": ["VASP, optB86b-vdW single point, 2 runs (28 atoms): 83 s (16 k-points, spin-polarised, light settings) and 2.8 min (72 k-points) on 32 vCPUs (AMD EPYC).", "The learned potential PET-OMat, finite-difference Hessian to precondition DFT's relaxation (28 atoms): 12 s on 4 vCPUs (AMD EPYC).", "VASP, optB86b-vdW relaxation (28 atoms, 16 k-points, 4 steps): 5.3 min on 32 vCPUs (AMD EPYC).", "VASP, optB86b-vdW single point with band energies (28 atoms, 36 k-points, bands at 77 k-points): 4.3 min on 32 vCPUs (AMD EPYC).", "Together these used 7.4 vCPU-hours."]}}